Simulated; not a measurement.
{"formula": "Pm3Os2O10", "space_group": "C2/m", "property": "band gap", "method": {"name": "HSE06, without phonons or spin–orbit coupling", "program": "our DFT code", "known_error": "In our tests HSE06 left no gap in two magnets that are measured to have one of about 1 eV or more."}, "notes": ["The calculation keeps the crystal's symmetry, so it could miss a gap that needs orbitals or charges to order, or atoms to pair.", "Spin–orbit coupling, which is left out, can open a gap in a partly filled 4d or 5d shell.", "An atomic sphere holds only a third to three quarters of a 4d or 5d ion's spin.", "The remaining notes are on the crystal's structure and ground state.", "Pm is calculated as trivalent, with its 4f electrons held in the core, so their moment and levels are left out. Its PAW file is pslibrary's, regenerated with an added f projector that was set by agreement with VASP.", "Without a U, r²SCAN can turn an insulating oxide or halide with moments into a metal.", "The ground state's values with spin–orbit coupling are our DFT code's without it, plus the changes that VASP finds in r²SCAN, since our DFT code can't add it with our PAW files that hold 4f electrons in the core.", "The magnetic orders were compared without spin–orbit coupling, which is strong on Os, and can change which is lowest.", "r²SCAN can give a metal moments that are too large, or that the real one lacks, and can choose the wrong order."], "values": {"band_gap_eV": 0.0, "sizes_of_the_largest_moments_within_atomic_spheres_μB": {"Os": 0.68}}, "structure": {"cell": {"a": 7.723, "b": 7.775, "c": 6.901, "beta": 115.19}, "sites": [["Pm", "2a", 0, 0, 0], ["Pm", "4h", 0, 0.2551, 0.5], ["Os", "4i", 0.3676, 0, 0.8222], ["O", "4i", 0.0926, 0, 0.7148], ["O", "4i", 0.3296, 0, 0.5258], ["O", "4i", 0.3505, 0, 0.0993], ["O", "8j", 0.1396, 0.2577, 0.2159]], "relaxed_in": "r²SCAN", "starting_structure": "a guess, made by putting other elements into another crystal's structure, and relaxing or resizing it with learned potentials"}, "ground_state": {"method": "r²SCAN", "program": "our DFT code", "energy_above_hull_meV_per_atom": 0, "band_gap_eV": 0.0, "band_gap_with_spin_orbit_eV": 0.0, "magnetic_order_without_4f_moments": "antiferromagnetic"}, "notes_on_the_results": {"notes": ["The bands touch, cross or nearly do, so any gap is under 0.05 eV.", "The band edges aren't followed once the gap has closed, so how far the bands overlap or have crossed is unknown."]}, "run_times": {"this_property": ["Our DFT code, HSE06 single point with band energies, 2 runs (30 atoms, 48 k-points, bands at 9 k-points, spin-polarised): 15 to 17 min each on 32 vCPUs (Intel Xeon).", "Our DFT code, PBEsol+U single point, 4 runs (30 atoms, 9 k-points, spin-polarised): 16 to 57 s each on 4 vCPUs (Intel Xeon), summing to 2.2 min.", "Our DFT code, PBEsol+U search for the lowest filling of the orbitals (30 atoms, 9 k-points, spin-polarised, light settings): 1.7 min on 4 vCPUs (Intel Xeon).", "Together these used 17 vCPU-hours."]}}